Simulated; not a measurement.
{"formula": "NbRu6Ga5", "space_group": "Cmmm", "property": "relaxed structure and formation energy", "method": {"name": "r²SCAN", "program": "dft", "known_error": "On alloys and other crystals with few anions or none in our tests, it missed measured formation enthalpies by 0.05 eV per atom and volumes by 1.5% on average. Its competing phases and elements may have used any of our builds. Put on one zero, their energies agreed within 0.13 meV per atom in nine of ten, but about one magnetic run in fifty ended in another state."}, "notes": ["A learned potential took the relaxation's first steps, and DFT finished it. No distortion of lower symmetry was looked for, except any that an order of spins or orbitals brings, so the crystal may be unstable against one.", "The hull is built from a list of measured and predicted phases of these elements, in the same method. Most of those were relaxed by a learned potential and then loosely by DFT, which in a few left the potential's cell as it was.", "In our tests the cohesive energies of 22 transition metals missed by 0.4 eV per atom on average, and a compound carries its elements' errors in proportion.", "The states at the Fermi level are averaged over about 0.1 eV.", "A label such as Ru1 counts that element's sites, in the structure's order.", "The formation energy is relative to bcc Nb, hcp Ru and α-Ga.", "Our list of phases has no other structure of this formula, so none was compared."], "values": {"formation_energy_eV_per_atom": -0.436, "energy_above_hull_meV_per_atom": 0, "cohesive_energy_eV_per_atom": 5.3, "band_gap_eV": 0.0, "states_at_fermi_level_per_eV_per_atom": 0.66, "unenhanced_sommerfeld_coefficient_mJ_per_K2_per_mol_of_atoms": 1.56, "density_g_per_cm3": 10.48, "volume_Å3_per_atom": 13.84, "magnetic_order": "none", "dimensions_of_bonding": 3, "is_polar": false, "nearest_neighbours_Å": {"Ru–Ga": 2.57, "Nb–Ru": 2.65}, "neighbours": {"Nb": "8 Ru (4 at 2.65 and 4 at 2.66 Å) and 6 Ga (4 at 2.99 and 2 at 3.03 Å)", "Ru1": "6 Ga (2 at 2.57, 2 at 2.60 and 2 at 2.61 Å), 2 Nb at 2.65 Å and 6 Ru (1 at 2.93, 4 at 3.06 and 1 at 3.13 Å)", "Ru2": "7 Ga at 2.59 to 2.65 Å, 1 Nb at 2.66 Å and 6 Ru at 2.96 to 3.06 Å", "Ga1": "8 Ru (4 at 2.60 and 4 at 2.65 Å), 4 Ga at 3.01 Å and 2 Nb at 3.03 Å", "Ga2": "8 Ru (2 at 2.61, 2 at 2.62 and 4 at 2.63 Å), 2 Nb at 2.99 Å and 4 Ga (2 at 3.03 and 2 at 3.08 Å)", "Ga3": "8 Ru (2 at 2.57, 2 at 2.59 and 4 at 2.62 Å) and 6 Ga (2 at 3.01, 2 at 3.03 and 2 at 3.05 Å)"}, "lowest_mixture_of_other_formulas": [{"formula": "RuGa2", "space_group": "Fddd", "share_of_atoms": 0.5, "formation_energy_eV_per_atom": -0.439, "structure_is_from": "the Materials Project"}, {"formula": "Ru2NbGa", "space_group": "Fm-3m", "share_of_atoms": 0.333, "formation_energy_eV_per_atom": -0.587, "structure_is_from": "the Materials Project"}, {"formula": "Ru", "share_of_atoms": 0.167}], "energy_above_that_mixture_meV_per_atom": -21}, "structure": {"cell": {"a": 4.287, "b": 12.785, "c": 6.059}, "sites": [["Nb", "2a", 0, 0, 0], ["Ru", "4l", 0, 0.5, 0.2584], ["Ru", "8n", 0, 0.1704, 0.2521], ["Ga", "2d", 0, 0, 0.5], ["Ga", "4i", 0, 0.3367, 0], ["Ga", "4j", 0, 0.3351, 0.5]], "relaxed_in": "r²SCAN", "before_relaxation": {"source": "a calculated one from the Alexandria database", "space_group": "Cmmm", "cell": {"a": 4.332, "b": 12.922, "c": 6.114}, "sites": [["Nb", "2a", 0, 0, 0], ["Ru", "4l", 0, 0.5, 0.2589], ["Ru", "8n", 0, 0.1706, 0.2522], ["Ga", "2d", 0, 0, 0.5], ["Ga", "4i", 0, 0.3373, 0], ["Ga", "4j", 0, 0.3351, 0.5]]}}, "notes_on_the_results": {"notes": ["The relaxed crystal is itself among the listed phases, one from Alexandria.", "No lower state came from starting with parallel or opposed spins."]}, "run_times": {"relaxation_and_ground_state": ["The learned potential PET-MAD, first guess at the structure, which DFT may not use (12 atoms): 10 s on 4 vCPUs (Intel Xeon).", "r²SCAN single point, 11 runs: from 10 s (12 atoms, 192 k-points, light settings) to 1.7 min (24 atoms, 96 k-points, spin-polarised, light settings) on 4 vCPUs, summing to 5.5 min.", "r²SCAN relaxation (12 atoms, 216 k-points, 5 steps): 26 s on 4 vCPUs (Intel Xeon 6975P-C).", "r²SCAN single point with band energies (12 atoms, 270 k-points, bands at 220 k-points): 8 s on 16 vCPUs (AMD EPYC 9R45).", "Together these used 27 vCPU-minutes."]}}